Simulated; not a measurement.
{"formula": "Ba3SbBO3", "space_group": "P6_3/mmc", "property": "spin–orbit splittings at the band edges", "method": {"name": "r²SCAN with spin–orbit coupling", "program": "dft", "known_error": "In our tests on 11 semiconductors with no atom heavier than tellurium, r²SCAN's split-off energies were typically 5% under the measured ones (in Carrier and Wei, arXiv:cond-mat/0403409), while its gaps are usually too narrow, and its spin splittings have had only one test against measurement (Sakano et al., arXiv:1205.3005)."}, "notes": ["The bands, and so the gap, were made self-consistent with spin–orbit coupling, with no atom moved.", "The crystal has an inversion, which with time reversal keeps every level twofold, so no band's spins are split.", "The remaining notes are on the crystal's structure and ground state.", "The gap in r²SCAN+rVV10 is typically 20 to 30% too narrow, by our tests."], "structure": {"cell": {"a": 5.571, "c": 14.535}, "sites": [["Ba", "2b", 0, 0, 0.25], ["Ba", "4f", "1/3", "2/3", 0.6094], ["Sb", "2a", 0, 0, 0], ["B", "2c", "1/3", "2/3", 0.25], ["O", "6h", 0.4774, 0.9548, 0.25]], "relaxed_in": "r²SCAN+rVV10", "starting_structure": "a calculated one, made by putting other elements into a structure from the Materials Project or the Crystallography Open Database and relaxing it with the learned potential PET-OMat"}, "values": {"r²SCAN_gap_without_the_coupling_eV": 1.92, "r²SCAN_gap_with_the_coupling_eV": 1.88, "valence_top_at": "M", "conduction_bottom_at": "Γ", "valence_spin_splitting_meV": 0, "valence_spin_splitting_coefficient_α_eV_Å": 0, "conduction_spin_splitting_meV": 0, "conduction_spin_splitting_coefficient_α_eV_Å": 0}, "ground_state": {"method": "r²SCAN+rVV10", "program": "dft", "energy_above_hull_meV_per_atom": 0, "magnetic_order": "none"}, "notes_on_the_results": {"notes": ["Without the coupling, neither edge is a threefold level that lies clear of the other bands, so no split-off energy is given."]}, "run_times": {"this_property": ["r²SCAN single point, 2 runs (16 atoms): 13 s (32 k-points) and 16 s (147 k-points) on 4 vCPUs (Intel Xeon).", "r²SCAN single point with band energies, 2 runs (16 atoms, 32 k-points): 15 s (bands at 39 k-points) and 22 s (bands at 17 k-points) on 4 vCPUs.", "r²SCAN+SOC single point with band energies (16 atoms, 32 k-points, with a search for the band edges over many further k-points): 21 s on 16 vCPUs (AMD EPYC).", "Together these used 10 vCPU-minutes."]}}